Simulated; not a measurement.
{"formula": "KAg2PSe3S", "space_group": "Cm", "property": "relaxed structure and formation energy", "method": {"name": "r²SCAN+rVV10", "program": "dft"}, "notes": ["A learned potential took the relaxation's first steps, and DFT finished it. No distortion of lower symmetry was looked for, except any that an order of spins or orbitals brings, so the crystal may be unstable against one.", "The hull is built from a list of measured and predicted phases of these elements, in the same method. Most of those were relaxed by a learned potential and then loosely by DFT, which in a few left the potential's cell as it was.", "In our tests the cohesive energies of 22 transition metals missed by 0.4 eV per atom on average, and a compound carries its elements' errors in proportion.", "A label such as Se1 counts that element's sites, in the structure's order.", "Our list of phases has no other structure of this formula, so none was compared.", "r²SCAN+rVV10 puts Cu's and Ag's filled d levels too high, so such a compound's gap is typically 0.6 to 1.1 eV too narrow, and can close."], "values": {"formation_energy_eV_per_atom": -0.489, "energy_above_hull_meV_per_atom": 6, "cohesive_energy_eV_per_atom": 3.24, "band_gap_eV": 0.88, "gap_is_direct": false, "least_direct_gap_eV": 1.23, "density_g_per_cm3": 4.69, "volume_Å3_per_atom": 24.55, "magnetic_order": "none", "dimensions_of_bonding": 3, "is_polar": true, "nearest_neighbours_Å": {"P–S": 2.05, "P–Se": 2.22, "Ag–S": 2.58, "K–S": 3.25}, "neighbours": {"K": "2 S at 3.25 and 3.55 Å and 6 Se at 3.27 to 3.45 Å [KS₂Se₆ triangular dodecahedron]", "Ag": "1 S at 2.58 Å and 3 Se (1 at 2.66, 1 at 2.67 and 1 at 2.71 Å) [AgSSe₃, with angles of 93 to 144°]", "P": "1 S at 2.05 Å and 3 Se at 2.22 Å", "Se1": "1 P at 2.22 Å, 2 Ag at 2.71 Å and 2 K at 3.31 and 3.40 Å", "Se2": "1 P at 2.22 Å, 2 Ag at 2.66 and 2.67 Å and 2 K at 3.27 and 3.45 Å", "S": "1 P at 2.05 Å, 2 Ag at 2.58 Å and 2 K at 3.25 and 3.55 Å"}, "shortest_distances_of_other_pairs_Å": {"K–Ag": 3.94}, "lowest_mixture_of_other_formulas": [{"formula": "KAgPSe3", "space_group": "P2_1/c", "share_of_atoms": 0.45, "formation_energy_eV_per_atom": -0.577, "structure_is_from": "the Materials Project"}, {"formula": "Ag7PSe6", "space_group": "P2_13", "share_of_atoms": 0.21, "formation_energy_eV_per_atom": -0.146, "structure_is_from": "the Materials Project"}, {"formula": "KAg2PS4", "space_group": "I-42m", "share_of_atoms": 0.16, "formation_energy_eV_per_atom": -0.593, "structure_is_from": "the Materials Project"}, {"formula": "AgSe2", "space_group": "Pa-3", "share_of_atoms": 0.09, "formation_energy_eV_per_atom": -0.088, "structure_is_by_analogy": true}, {"formula": "K4P2S6", "space_group": "P2_1/c", "share_of_atoms": 0.09, "formation_energy_eV_per_atom": -1.123, "structure_is_from": "the Materials Project"}], "energy_above_that_mixture_meV_per_atom": 6}, "structure": {"cell": {"a": 8.324, "b": 9.743, "c": 6.325, "beta": 130.02}, "sites": [["K", "2a", 0, 0, 0], ["Ag", "4b", 0.0139, 0.2564, 0.5034], ["P", "2a", 0.5115, 0, 0.0224], ["Se", "2a", 0.177, 0, 0.6419], ["Se", "4b", 0.1549, 0.311, 0.012], ["S", "2a", 0.5505, 0, 0.377]], "relaxed_in": "r²SCAN+rVV10", "before_relaxation": {"source": "a calculated one from the Open Quantum Materials Database", "space_group": "Cm", "cell": {"a": 8.695, "b": 9.803, "c": 6.462, "beta": 130.96}, "sites": [["K", "2a", 0, 0, 0], ["Ag", "4b", 0.0133, 0.2567, 0.508], ["P", "2a", 0.5144, 0, 0.0285], ["Se", "2a", 0.1827, 0, 0.648], ["Se", "4b", 0.1562, 0.311, 0.0175], ["S", "2a", 0.5571, 0, 0.3825]]}}, "notes_on_the_results": {"notes": ["Through its 3 Se and 1 S, Ag shares corners with 4 Ag (Ag–S/Se–Ag 131 to 135°) and 4 P. Through its 3 Se and 1 S, P shares corners with 8 Ag. That count leaves out K.", "The formation energy is relative to bcc K, fcc Ag, black P (measured enthalpies usually start from red P or else from white P, which lies higher), trigonal Se and orthorhombic S₈.", "No moments survive from a start with parallel spins.", "The band gap is indirect, from the zone-boundary point k = (1, 0, −0.5) to Γ. The least direct gap lies at the zone-boundary point k = (1, 0, −0.5). Here k is in the reciprocal axes of the conventional cell."], "on_the_method": {"known_error": "On compounds with a large volume per atom in our tests, it missed measured formation enthalpies by 0.06 eV per atom and volumes by 1.7% on average. Its competing phases and elements may have used any of our builds. Put on one zero, their energies agreed within 0.13 meV per atom in nine of ten, but about one magnetic run in fifty ended in another state."}}, "run_times": {"relaxation_and_ground_state": ["The learned potential PET-MAD, first guess at the structure, which DFT may not use (8 atoms): 11 s on 4 vCPUs (AMD EPYC).", "r²SCAN+rVV10 single point, 2 runs (8 atoms): 28 s (48 k-points, spin-polarised) and 31 s (192 k-points) on 4 vCPUs (Intel Xeon).", "r²SCAN+rVV10 relaxation (8 atoms, 48 k-points, 6 steps): 30 s on 4 vCPUs (Intel Xeon).", "r²SCAN+rVV10 single point with band energies (8 atoms, 5×5×5 k-mesh, bands at 203 k-points): 21 s on 16 vCPUs (Intel Xeon).", "r²SCAN+rVV10 single point with band energies, 2 runs (8 atoms, 5×5×5 k-mesh, bands at 22 k-points): 27 to 29 s each on 4 vCPUs (Intel Xeon).", "Together these used 16 vCPU-minutes."]}}